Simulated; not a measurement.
{"formula": "RbCaICl2", "space_group": "P4/mmm", "property": "orbital make-up of the electronic states", "method": {"name": "r²SCAN+rVV10, with Löwdin's projections of the states", "program": "our DFT code", "known_error": "In our tests on 61 crystals, our DFT code and VASP agreed within 0.05 eV on a centre and 1 point on a share nine times in ten, but another choice of orbitals often changes a share by 10 to 60% of itself, and typically moves a centre by 0.1 eV, or by 0.3 for an early metal's d and 0.7 for a metal's p."}, "notes": ["Our DFT code projects the states on free atoms' orbitals, made orthogonal by Löwdin's method, and our own script averages over energy, so counts and shares are approximate.", "A shell's centre is the mean energy of the middle 80% of its filled states, over all its element's atoms, and its marks are the means around their 10% and 90% points. Its count includes its share of the bonds, so a formally empty shell has one too.", "Energies are from the valence-band top, and states are counted down to −17 eV. A shell may have gaps between its marks, so its centre is a mean and needn't be a level. Weight in a distant band can pull a mark far out, and the centre too.", "The shares of the highest filled and the lowest empty state are means over any states that are degenerate with them. Those within 0.3 eV can differ, since a flatter band nearby can outweigh that state.", "The empty d shell of Ca is projected on for the shares, and not for the counts.", "The d shell of Ca is wide enough to take in part of the neighbours' states, so its weight in the filled states can be too high.", "These states are calculated without spin–orbit coupling, which would split I 5p and Rb 4p.", "The remaining notes are on the crystal's structure and ground state.", "The gap of a halide in r²SCAN+rVV10 is typically 25 to 35% too narrow, by our tests.", "With spin–orbit coupling a gap in r²SCAN+rVV10 is usually too narrow, so it needn't be nearer the real one than the gap without."], "caution": "Some of these results are doubtful; see the notes after them.", "structure": {"cell": {"a": 5.34, "c": 6.163}, "sites": [["Rb", "1a", 0, 0, 0], ["Ca", "1d", 0.5, 0.5, 0.5], ["I", "1c", 0.5, 0.5, 0], ["Cl", "2e", 0, 0.5, 0.5]], "relaxed_in": "r²SCAN+rVV10", "starting_structure": "a calculated one from the Alexandria database"}, "values": {"filled_shells": {"Rb 4p": {"electrons_per_atom": 6.0, "centre_eV": -9.43, "lower_mark_eV": -9.5, "upper_mark_eV": -9.4}, "I 5p": {"electrons_per_atom": 5.7, "centre_eV": -0.67, "lower_mark_eV": -1.7, "upper_mark_eV": -0.2}, "Cl 3p": {"electrons_per_atom": 5.8, "centre_eV": -1.4, "lower_mark_eV": -2.2, "upper_mark_eV": -0.5}}, "shares_within_0.3_eV_of_the_valence_band_top_percent": {"I 5p": 70, "Cl 3p": 27, "Ca 3d": 1, "the rest": 1}, "shares_within_0.3_eV_of_the_conduction_band_bottom_percent": {"Ca 3d": 13, "Cl 3p": 1, "I 5p": 1, "the rest": 86}, "shares_of_the_highest_filled_state_percent": {"I 5p": 67, "Cl 3p": 33, "the rest": 1}, "shares_of_the_lowest_empty_state_percent": {"the rest": 100}}, "ground_state": {"method": "r²SCAN+rVV10", "program": "our DFT code", "energy_above_hull_meV_per_atom": 61, "magnetic_order": "none"}, "notes_on_the_results": {"notes": ["The highest energy at which Rb 4p holds most of the states is −9.30 eV, and the next band begins 6.30 eV above that.", "The rest of the states lies in shells that aren't named, such as most elements' outer s, or in no orbital, as between the atoms. At the conduction-band bottom it is so large that the named shells are a poor description. Most metals' empty p shells aren't projected on, so their neighbours' counts and shares take in part of that weight."]}, "run_times": {"this_property": ["Our DFT code, r²SCAN+rVV10 single point with density of states, 2 runs (5 atoms, 100 k-points, 1,089-point k-mesh for the density of states): 7 to 11 s each on 16 vCPUs (Intel Xeon).", "Of these, the runs added for the analysis of the shells (methods run: r²SCAN+rVV10) used 2.9 vCPU-minutes.", "Of these, the runs added for the analysis of the band edges (methods run: r²SCAN+rVV10) used 1.9 vCPU-minutes.", "A calculation may also rest on runs that weren't added for it."]}}